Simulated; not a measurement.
{"material": "amorphous Sc₀.₇La₀.₃O₁.₅ on monolayer WS₂", "family": "amorphous insulators on monolayer channels", "design": {"channel": "WS2", "host": "Sc", "guest": "La", "share": 0.3, "nitrogen": 0}, "what": "one periodic stack of amorphous Sc₀.₇La₀.₃O₁.₅ and monolayer WS₂, with two interfaces", "formula": "La13Sc31W12H8O70S24", "method": "A stack is periodic, with one perfect trigonal prismatic sheet of 12 formula units between the two faces of a film of the insulator. The film was melted and quenched alone by the learned potential PET-MAD, with every mass set to 25 u, and four hydrogens on each face, which extra anions balance (two H₂O in an oxide). Restraints kept it within 21 Å, the anions apart, and each hydrogen on an anion near its face. That potential, with D3's dispersion, laid the sheet on the film and set the stack's height. Then r²SCAN+rVV10 relaxed its atoms for up to about eight steps at Γ, and r²SCAN at one other k-point lined up the sheet and the film's middle by the potentials at their atoms. The insulator's edges are medians over 6 cells of the glass alone, which PET-MAD quenched and r²SCAN relaxed. They are from PBE0 with 1/ε∞ of exact exchange, in one snapshot of PET-MAD's zero-point and 300 K vibrations. The sheet is cut from the 2H crystal, as r²SCAN+rVV10 relaxes that. Its edges are the free sheet's in HSE06, each moved as spin–orbit coupling moves r²SCAN's. The code is our DFT code, but for the crystal, the spin–orbit shifts and the glass's ε∞, which are VASP's.", "check_against_measurements": {"summary": "This method failed its check, against 20 barriers for holes by photoemission on MoS₂ and WS₂ of one or more layers. A change of insulator was 1.31 eV off (root mean square), where 0.5 was allowed and predicting no change gives 1.28. The values were 1.0 eV off, and the worst, one each of TiO₂ and ZnO, 2.5 eV. Three changes of channel on silica were 0.95 eV off, against 0.57. Six conduction edges by internal photoemission were from 0.4 eV too low to 1.4 eV too high. These figures are from before hydrogen was tethered to the anions in the melt. The channel's gap, which the barrier for electrons subtracts, is unchecked, as are the density, the permittivity and the bonds.", "properties": {}}, "caveats": ["The barriers rest on the dipoles of the film's faces, which the potential and the assumed amount of hydrogen set, and the standard errors leave that out. The potential feels no long-range field, and nothing keeps a film unpolarised. So a stack's barriers are for the film's middle, between faces whose own can differ by 2 eV. An insulator that is grown on a sheet may meet it quite differently, and its screening of the sheet's gap isn't included.", "A stack has a gap if r²SCAN gives it over 0.3 eV at its one k-point. The others are averaged in, and the mean is unsound if they are the majority.", "By our own rule, a cell is partly crystallised if its cations' strongest Bragg peak is over half a perfect crystal's. Glassy ones have 0.15 to 0.4 of it, and some lie between.", "The hybrid's gaps of these glasses can miss those of real films by about 2 eV either way. Silica's is 9.9 eV against a measured 8.9 (Afanas'ev and Stesmans, 2000).", "The quick quench leaves defects in some films, such as molecules of water, or silicon with under four anions."], "this_stack": {"electron_barrier_ev": 3.189, "hole_barrier_ev": 0.46, "r2scan_gap_at_one_k_point_ev": 1.718}, "mean_of_all_stacks": {"electron_barrier_ev": 3.158, "hole_barrier_ev": 0.491, "percent_with_a_gap": 100.0}, "partly_crystallised": false, "strongest_bragg_peak_of_the_cations": 0.264, "closest_pair_across_without_hydrogen": {"atoms": "S–O", "angstrom": 2.91}, "hydrogens_on_no_anion": 0, "oxygens_with_two_or_more_hydrogens": 1, "quench_ps": 14.7, "structure_from_learned_potential": {"lattice_angstrom": [[10.97, 0.0, 0.0], [-5.485, 9.5, 0.0], [0.0, 0.0, 23.392]], "sites_fractional": [["W", 0.1741, 0.6957, 0.0699], ["S", 0.8399, 0.3635, 0.0058], ["S", 0.8398, 0.362, 0.1393], ["W", 0.3414, 0.0284, 0.0703], ["S", 0.0055, 0.6928, 0.004], ["S", 0.0093, 0.6985, 0.1377], ["W", 0.1746, 0.1951, 0.0701], ["S", 0.8398, 0.8612, 0.0035], ["S", 0.8434, 0.8653, 0.1348], ["W", 0.3414, 0.5292, 0.0697], ["S", 0.0088, 0.1987, 0.0057], ["S", 0.0074, 0.1945, 0.1375], ["W", 0.5082, 0.8615, 0.07], ["S", 0.1727, 0.5267, 0.0031], ["S", 0.1754, 0.531, 0.1362], ["W", 0.5076, 0.3609, 0.0704], ["S", 0.1753, 0.0287, 0.003], ["S", 0.1745, 0.0291, 0.1362], ["W", 0.6732, 0.6943, 0.0703], ["S", 0.3409, 0.3619, 0.0031], ["S", 0.3407, 0.3618, 0.1359], ["W", 0.8404, 0.0301, 0.0698], ["S", 0.5083, 0.695, 0.0032], ["S", 0.507, 0.6952, 0.137], ["W", 0.6739, 0.1954, 0.0713], ["S", 0.3411, 0.8618, 0.0027], ["S", 0.3418, 0.8613, 0.1366], ["W", 0.8405, 0.529, 0.0721], ["S", 0.5084, 0.1949, 0.0038], ["S", 0.5061, 0.1941, 0.1377], ["W", 0.009, 0.8624, 0.0693], ["S", 0.6748, 0.5283, 0.0042], ["S", 0.6724, 0.5283, 0.138], ["W", 0.0066, 0.3632, 0.0718], ["S", 0.6742, 0.03, 0.0035], ["S", 0.6741, 0.0279, 0.1372], ["O", 0.2227, 0.9217, 0.2562], ["Sc", 0.332, 0.7527, 0.4117], ["O", 0.0221, 0.5086, 0.5326], ["Sc", 0.3251, 0.0772, 0.3192], ["O", 0.8756, 0.542, 0.3414], ["O", 0.7824, 0.8046, 0.6018], ["O", 0.2089, 0.9216, 0.6525], ["O", 0.2694, 0.6657, 0.4938], ["O", 0.234, 0.5415, 0.3893], ["O", 0.7927, 0.2487, 0.5682], ["O", 0.99, 0.3144, 0.3208], ["La", 0.1292, 0.0644, 0.4586], ["Sc", 0.6603, 0.3603, 0.7697], ["O", 0.4172, 0.4356, 0.4553], ["O", 0.1026, 0.5919, 0.6534], ["O", 0.235, 0.8929, 0.5203], ["Sc", 0.2976, 0.0612, 0.5784], ["O", 0.9918, 0.9618, 0.7829], ["Sc", 0.6633, 0.1352, 0.5037], ["O", 0.4923, 0.1908, 0.7335], ["O", 0.5293, 0.1829, 0.298], ["La", 0.2567, 0.3505, 0.3438], ["O", 0.6952, 0.1875, 0.3988], ["O", 0.7516, 0.9911, 0.3563], ["O", 0.6445, 0.5109, 0.7278], ["Sc", 0.0617, 0.5354, 0.3475], ["La", 0.9768, 0.1699, 0.5901], ["O", 0.3627, 0.6406, 0.731], ["O", 0.6516, 0.2013, 0.8218], ["O", 0.965, 0.8349, 0.466], ["Sc", 0.9967, 0.8704, 0.6262], ["O", 0.9498, 0.7006, 0.5717], ["La", 0.1835, 0.7241, 0.8417], ["O", 0.9565, 0.3953, 0.4212], ["O", 0.197, 0.3968, 0.2447], ["Sc", 0.5632, 0.5932, 0.4094], ["O", 0.0913, 0.4805, 0.8386], ["La", 0.4047, 0.4084, 0.5643], ["O", 0.3701, 0.2306, 0.6299], ["O", 0.8407, 0.3678, 0.7341], ["Sc", 0.9383, 0.7387, 0.3893], ["O", 0.7496, 0.7135, 0.3627], ["O", 0.7842, 0.0784, 0.6628], ["O", 0.8162, 0.0812, 0.4776], ["O", 0.3201, 0.1739, 0.392], ["La", 0.6021, 0.8336, 0.647], ["O", 0.5059, 0.0475, 0.575], ["O", 0.8119, 0.504, 0.8213], ["O", 0.9656, 0.2232, 0.7867], ["O", 0.1843, 0.3801, 0.5356], ["O", 0.0895, 0.0309, 0.5647], ["Sc", 0.2693, 0.7816, 0.6849], ["O", 0.4763, 0.9236, 0.7197], ["Sc", 0.0676, 0.7027, 0.4973], ["Sc", 0.1366, 0.4464, 0.4641], ["Sc", 0.8122, 0.4509, 0.5497], ["Sc", 0.8885, 0.1901, 0.3968], ["O", 0.2602, 0.2042, 0.8664], ["Sc", 0.8661, 0.34, 0.8247], ["Sc", 0.5886, 0.0544, 0.3315], ["O", 0.8904, 0.7196, 0.6926], ["O", 0.6574, 0.5231, 0.5584], ["O", 0.38, 0.9198, 0.3504], ["Sc", 0.4619, 0.5169, 0.7331], ["O", 0.5377, 0.8849, 0.272], ["Sc", 0.7097, 0.5944, 0.6409], ["Sc", 0.8912, 0.0484, 0.7348], ["Sc", 0.4717, 0.0372, 0.7913], ["O", 0.0903, 0.2446, 0.4218], ["O", 0.2838, 0.3456, 0.7505], ["O", 0.995, 0.0552, 0.8983], ["O", 0.1164, 0.706, 0.4074], ["O", 0.19, 0.6244, 0.2807], ["O", 0.4939, 0.5427, 0.3189], ["Sc", 0.1117, 0.9951, 0.8479], ["O", 0.7775, 0.4471, 0.6369], ["O", 0.5189, 0.5832, 0.6485], ["O", 0.7062, 0.8608, 0.7421], ["O", 0.8829, 0.2544, 0.9004], ["Sc", 0.3855, 0.8523, 0.5372], ["La", 0.1119, 0.3005, 0.8787], ["O", 0.4284, 0.8543, 0.8372], ["Sc", 0.5126, 0.7823, 0.7824], ["La", 0.0332, 0.953, 0.2621], ["O", 0.5519, 0.6297, 0.8063], ["O", 0.12, 0.6849, 0.751], ["O", 0.2668, 0.9796, 0.8067], ["Sc", 0.9378, 0.5648, 0.696], ["O", 0.0606, 0.9259, 0.3533], ["O", 0.6527, 0.3083, 0.489], ["O", 0.612, 0.4274, 0.3875], ["La", 0.2506, 0.1277, 0.7158], ["Sc", 0.7993, 0.7146, 0.5214], ["O", 0.2165, 0.1665, 0.2822], ["O", 0.0208, 0.054, 0.6732], ["O", 0.518, 0.9282, 0.4701], ["Sc", 0.6296, 0.7905, 0.3133], ["Sc", 0.7772, 0.4054, 0.4156], ["O", 0.851, 0.5745, 0.4692], ["La", 0.6644, 0.4949, 0.295], ["Sc", 0.1764, 0.5361, 0.5865], ["La", 0.6538, 0.1934, 0.6527], ["O", 0.6496, 0.7292, 0.4785], ["Sc", 0.6721, 0.8971, 0.4391], ["La", 0.1268, 0.4312, 0.7313], ["O", 0.1291, 0.3667, 0.6403], ["O", 0.0063, 0.7885, 0.8738], ["O", 0.7532, 0.7513, 0.2531], ["La", 0.7987, 0.7105, 0.7905], ["Sc", 0.3253, 0.8183, 0.2692], ["O", 0.5128, 0.7507, 0.387], ["O", 0.3598, 0.7393, 0.6103], ["O", 0.3481, 0.1949, 0.5128], ["Sc", 0.4732, 0.29, 0.4458], ["H", 0.7267, 0.7531, 0.2139], ["H", 0.2481, 0.3812, 0.2147], ["H", 0.2107, 0.4929, 0.2434], ["H", 0.9934, 0.2984, 0.2806], ["H", 0.9663, 0.7519, 0.9109], ["H", 0.3556, 0.2452, 0.8542], ["H", 0.796, 0.1734, 0.9119], ["H", 0.8958, 0.0033, 0.9053]]}, "structure_after_r2scan": {"lattice_angstrom": [[10.97, 0.0, 0.0], [-5.485, 9.5, 0.0], [0.0, 0.0, 23.392]], "sites_fractional": [["W", 0.1914, 0.7224, 0.071], ["S", 0.8582, 0.3898, 0.004], ["S", 0.8575, 0.3878, 0.1387], ["W", 0.358, 0.055, 0.0714], ["S", 0.0241, 0.721, 0.0045], ["S", 0.0246, 0.7223, 0.1385], ["W", 0.1909, 0.2213, 0.0707], ["S", 0.8563, 0.8864, 0.004], ["S", 0.8592, 0.8919, 0.1365], ["W", 0.3578, 0.5554, 0.0705], ["S", 0.0269, 0.2247, 0.0042], ["S", 0.0243, 0.2217, 0.1381], ["W", 0.5251, 0.8881, 0.0708], ["S", 0.1908, 0.5556, 0.0033], ["S", 0.1914, 0.5567, 0.1373], ["W", 0.5244, 0.3871, 0.0702], ["S", 0.1917, 0.0543, 0.0039], ["S", 0.1913, 0.0558, 0.138], ["W", 0.69, 0.7207, 0.0712], ["S", 0.3574, 0.3882, 0.0033], ["S", 0.3587, 0.388, 0.1371], ["W", 0.8587, 0.0571, 0.0697], ["S", 0.5249, 0.7216, 0.0034], ["S", 0.5233, 0.7213, 0.1382], ["W", 0.6913, 0.2222, 0.0707], ["S", 0.3581, 0.8888, 0.0038], ["S", 0.3591, 0.8879, 0.1383], ["W", 0.8576, 0.5546, 0.0716], ["S", 0.524, 0.2205, 0.0033], ["S", 0.5249, 0.2219, 0.1382], ["W", 0.0252, 0.8889, 0.0706], ["S", 0.6918, 0.5552, 0.0038], ["S", 0.6894, 0.5523, 0.1379], ["W", 0.0245, 0.3892, 0.0712], ["S", 0.6905, 0.0552, 0.0033], ["S", 0.6921, 0.0556, 0.1376], ["O", 0.2213, 0.9215, 0.2539], ["Sc", 0.3257, 0.7466, 0.4121], ["O", 0.0142, 0.5014, 0.5308], ["Sc", 0.3218, 0.0755, 0.3194], ["O", 0.8658, 0.5348, 0.3421], ["O", 0.7726, 0.7941, 0.6019], ["O", 0.2003, 0.9103, 0.6526], ["O", 0.2647, 0.6542, 0.4943], ["O", 0.2275, 0.5377, 0.3875], ["O", 0.787, 0.2397, 0.5678], ["O", 0.9881, 0.3114, 0.3184], ["La", 0.1206, 0.0595, 0.459], ["Sc", 0.6578, 0.3521, 0.7722], ["O", 0.4056, 0.4309, 0.4556], ["O", 0.0958, 0.5791, 0.65], ["O", 0.2288, 0.8819, 0.5215], ["Sc", 0.2913, 0.0505, 0.5788], ["O", 0.9989, 0.9718, 0.788], ["Sc", 0.6569, 0.1258, 0.5033], ["O", 0.4884, 0.1826, 0.736], ["O", 0.5267, 0.1832, 0.2972], ["La", 0.2487, 0.3453, 0.343], ["O", 0.6887, 0.1807, 0.3971], ["O", 0.7456, 0.9863, 0.3532], ["O", 0.6385, 0.5003, 0.7301], ["Sc", 0.0517, 0.5299, 0.3482], ["La", 0.972, 0.161, 0.59], ["O", 0.3582, 0.6288, 0.7333], ["O", 0.6528, 0.1919, 0.8227], ["O", 0.9591, 0.8265, 0.4676], ["Sc", 0.9881, 0.8607, 0.6257], ["O", 0.938, 0.6879, 0.5729], ["La", 0.1836, 0.7104, 0.8373], ["O", 0.9487, 0.3888, 0.4193], ["O", 0.2113, 0.4281, 0.246], ["Sc", 0.5531, 0.5866, 0.4091], ["O", 0.0921, 0.4714, 0.835], ["La", 0.3873, 0.3941, 0.5691], ["O", 0.3629, 0.2174, 0.6323], ["O", 0.8396, 0.3689, 0.735], ["Sc", 0.9274, 0.7296, 0.3911], ["O", 0.743, 0.7123, 0.3628], ["O", 0.7795, 0.0705, 0.6635], ["O", 0.8103, 0.0737, 0.475], ["O", 0.3159, 0.1703, 0.3922], ["La", 0.594, 0.822, 0.648], ["O", 0.5, 0.0369, 0.5751], ["O", 0.8057, 0.4941, 0.8262], ["O", 0.9549, 0.2154, 0.7822], ["O", 0.1656, 0.3607, 0.5329], ["O", 0.0819, 0.0211, 0.5648], ["Sc", 0.2638, 0.7738, 0.6826], ["O", 0.4686, 0.9115, 0.7199], ["Sc", 0.0583, 0.6958, 0.4977], ["Sc", 0.1287, 0.4368, 0.4622], ["Sc", 0.8038, 0.4411, 0.549], ["Sc", 0.8815, 0.1834, 0.3944], ["O", 0.2692, 0.1798, 0.8766], ["Sc", 0.866, 0.3342, 0.8259], ["Sc", 0.5842, 0.0501, 0.3301], ["O", 0.8819, 0.7113, 0.6928], ["O", 0.6441, 0.5117, 0.5585], ["O", 0.3742, 0.9165, 0.3496], ["Sc", 0.4517, 0.5014, 0.7372], ["O", 0.5297, 0.8783, 0.2697], ["Sc", 0.6982, 0.5822, 0.6412], ["Sc", 0.885, 0.0385, 0.7336], ["Sc", 0.4702, 0.0286, 0.7918], ["O", 0.082, 0.2375, 0.4191], ["O", 0.2693, 0.3315, 0.7617], ["O", 0.0054, 0.0506, 0.904], ["O", 0.1093, 0.6987, 0.408], ["O", 0.1729, 0.6229, 0.279], ["O", 0.4878, 0.5392, 0.3175], ["Sc", 0.1107, 0.9759, 0.8525], ["O", 0.7666, 0.436, 0.6363], ["O", 0.5087, 0.5695, 0.6518], ["O", 0.7031, 0.851, 0.7427], ["O", 0.8986, 0.251, 0.8995], ["Sc", 0.3812, 0.8431, 0.5365], ["La", 0.1216, 0.2798, 0.8567], ["O", 0.4297, 0.8477, 0.8382], ["Sc", 0.5104, 0.7734, 0.7831], ["La", 0.0256, 0.9447, 0.2651], ["O", 0.5501, 0.6217, 0.8078], ["O", 0.1145, 0.674, 0.7472], ["O", 0.2633, 0.9668, 0.8068], ["Sc", 0.9309, 0.5574, 0.6921], ["O", 0.0568, 0.9171, 0.3545], ["O", 0.6457, 0.2985, 0.4885], ["O", 0.6033, 0.4233, 0.3892], ["La", 0.2422, 0.1123, 0.7186], ["Sc", 0.7872, 0.7036, 0.5218], ["O", 0.2085, 0.1602, 0.2817], ["O", 0.0158, 0.0427, 0.6734], ["O", 0.5111, 0.9198, 0.4687], ["Sc", 0.6222, 0.7814, 0.3115], ["Sc", 0.7676, 0.3962, 0.4155], ["O", 0.8411, 0.5666, 0.469], ["La", 0.654, 0.4816, 0.2958], ["Sc", 0.1721, 0.5291, 0.5829], ["La", 0.6465, 0.1841, 0.6526], ["O", 0.6446, 0.7241, 0.4765], ["Sc", 0.6673, 0.8907, 0.4363], ["La", 0.119, 0.4279, 0.7263], ["O", 0.147, 0.364, 0.6382], ["O", 0.9986, 0.7674, 0.8713], ["O", 0.7474, 0.7404, 0.251], ["La", 0.7931, 0.7019, 0.7894], ["Sc", 0.3194, 0.8163, 0.2705], ["O", 0.5059, 0.7461, 0.3845], ["O", 0.3552, 0.7297, 0.6097], ["O", 0.34, 0.1872, 0.5146], ["Sc", 0.4643, 0.2871, 0.4481], ["H", 0.7156, 0.7388, 0.2125], ["H", 0.2963, 0.454, 0.2249], ["H", 0.2029, 0.5168, 0.2558], ["H", 0.9916, 0.2993, 0.2778], ["H", 0.9334, 0.6818, 0.8909], ["H", 0.364, 0.2095, 0.8649], ["H", 0.8147, 0.1636, 0.9085], ["H", 0.9051, 0.0085, 0.9005]]}, "definitions": "The barrier for holes is the channel's valence edge less the insulator's, and that for electrons is the insulator's conduction edge less the channel's. By our own rule, the glass's valence edge passes over one filled level for every 20 anions, which in oxides usually puts it 0.2 to 0.7 eV under the highest, and with nitrogen can put it further. Its conduction edge passes over up to as many empty levels that are spread over fewer than ten atoms.", "run_times": ["r²SCAN and HSE06 on the channel in our DFT code, 2 runs (3 to 12 atoms): 22 to 28 s each on 16 vCPUs (AMD EPYC, Intel Xeon).", "melt, quench and vibrations of the glass with PET-MAD, 6 runs (100 atoms): 1,862 to 2,457 s each on 4 vCPUs (AMD EPYC).", "r²SCAN relaxation of the glass in our DFT code, 6 runs (100 atoms): 125 to 607 s each on 16 vCPUs (AMD EPYC, Intel Xeon).", "levels of the glass in our DFT code, once with HSE06 and twice with dielectric-dependent PBE0, 6 runs (100 atoms): 281 to 528 s each on 16 vCPUs (AMD EPYC).", "melt and quench of the film with PET-MAD, 16 runs (122 atoms): 1,379 to 2,052 s each on 4 vCPUs (AMD EPYC, Intel Xeon).", "relaxation of the sheet on the film with PET-MAD and D3, 16 runs (158 atoms): 393 to 631 s each on 4 vCPUs (AMD EPYC).", "r²SCAN+rVV10 relaxation of the stack in our DFT code, 16 runs (158 atoms): 63 to 123 s each on 16 vCPUs (AMD EPYC, Intel Xeon)."]}